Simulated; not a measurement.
{"formula": "RbGaGeSe3", "space_group": "Cmcm", "property": "band gap", "method": {"name": "HSE06, without phonons or spin–orbit coupling, but for the values that name the coupling", "program": "dft", "known_error": "In our tests on 150 semiconductors to which it gave 1 to 4 eV, HSE06 missed the measured gap by 0.3 eV on average, and was up to about 1 eV too narrow in ionic ones."}, "notes": ["HSE06's band edges were sought on its k-mesh, at points where the ground state's bands lie at or near their edges, and where its own levels pointed to a narrower gap. So a place that symmetry doesn't fix is usually taken from those bands, and is only rough.", "Coordinates of k are in the reciprocal axes of the conventional cell."], "values": {"band_gap_eV": 1.0, "gap_type": "indirect", "valence_top_at": "near k = (0.22, 0, 0)", "conduction_bottom_at": "zone-boundary point k = (0, 1, 0)", "least_direct_gap_eV": 1.39, "least_direct_gap_at": "near k = (0.19, 0, 0)", "band_gap_with_spin_orbit_eV": 1.0}, "structure": {"cell": {"a": 4.041, "b": 15.169, "c": 10.696}, "sites": [["Rb", "4c", 0, 0.2612, 0.25], ["Ga", "4c", 0, 0.5457, 0.25], ["Ge", "4a", 0, 0, 0], ["Se", "4c", 0, 0.9466, 0.25], ["Se", "8f", 0, 0.3755, 0.5595]], "relaxed_in": "r²SCAN+rVV10", "starting_structure": "a calculated one from the Open Quantum Materials Database"}, "ground_state": {"method": "r²SCAN+rVV10", "program": "dft", "energy_above_hull_meV_per_atom": 94, "band_gap_eV": 0.58, "magnetic_order": "none"}, "notes_on_the_results": {"notes": ["Spin–orbit coupling doesn't change the gap in r²SCAN on this structure, and so is taken not to change HSE06's."]}, "run_times": {"this_property": ["HSE06 single point with band energies (12 atoms, 81 k-points, bands at 3 k-points): 70 s on 16 vCPUs (Intel Xeon).", "r²SCAN single point, 2 runs (12 atoms): 18 s (48 k-points) and 27 s (120 k-points) on 4 vCPUs (Intel Xeon).", "r²SCAN single point with band energies (12 atoms, 80 k-points, bands at 100 k-points): 18 s on 16 vCPUs (Intel Xeon).", "r²SCAN single point with band energies (12 atoms, 80 k-points, bands at 21 k-points): 50 s on 4 vCPUs (Intel Xeon).", "r²SCAN+SOC single point with band energies (12 atoms, 81 k-points, with a search for the band edges over many further k-points): 22 s on 16 vCPUs (Intel Xeon).", "Together these used 36 vCPU-minutes.", "Of these, the runs added for a study of the band edges with spin–orbit coupling (methods run: r²SCAN, r²SCAN+SOC) used 17 vCPU-minutes.", "A calculation may also rest on runs that weren't added for it."]}}